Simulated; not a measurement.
{"step": "Ta(CH3O)(NH2)* → Ta(CH3O)(NH)* + H*", "face": "ε-TaN(10-11)", "about": "Part of a network of reactions for the thermal atomic layer deposition of TaN on itself. The slab was cut from the crystal at rev-vdW-DF2's lattice (a = 5.210, c = 2.913 Å), and is 9.2 Å thick, with its lowest 58% of atoms held and N outermost. In rev-vdW-DF2 it had the lowest surface energy of 12 endings with the film's own formula, of 4 low-index faces that aren't polar, each in its smallest cell. In rev-vdW-DF2's tests of this slab with Cl, CO and an adatom, a finer k-mesh than the energies' moved an energy of adsorption by up to 0.02 eV (0.7%), a wider cell (where the site was the same) by 0.006 eV (0.3%), and more held layers by 0.03 eV (1.1%), where the percentages are of those energies' mean size. Vibrations are taken on a rigid slab, so by the reduced mass the stretch of a bond to one of its N, other than H's, can be a quarter or more too low. The film is taken to be this form of the crystal, though it may grow in another, or be amorphous.", "method": "Plane-wave PAW DFT in our DFT code. rev-vdW-DF2 made the structures and vibrations, from starts that learned potentials proposed, and r²SCAN+rVV10, optB88-vdW and RPBE are single points on those structures. optB88-vdW is close kin to rev-vdW-DF2, so their agreement shows little, and RPBE has no dispersion, so it binds large fragments too weakly. A star marks what is adsorbed. Each fragment is alone in its cell on a clean face, where a film that grows is crowded and rough. Energies are electronic, with no zero-point energy unless they say so. The slab is Ta48N48, with its lowest 56 atoms held, in a cell of 1.12 nm² by 27.5 Å, with a dipole correction. Its k-mesh is 2×2 shifted for structures and 3×3 shifted for energies, which are extrapolated from a Gaussian smearing of 0.2 eV. Each energy had a search for lower electronic states. rev-vdW-DF2's also tested for a magnet, and the other methods have spin only where it found one. Wavenumbers are with the slab held still, so by the reduced mass the stretch of a bond to one of its atoms is too low, by up to about half where that atom is much the lighter. Reactants and products are each at their lowest found, and apart, from runs that aren't among those timed here. Atoms count as bonded within 1.22 times the sum of their covalent radii plus 0.1 Å, and hollows of different stacking aren't told apart.", "search": "The learned potential PET-MAD began 18 scans and 40 guesses with the bonds half made, and refined the lowest, which it also tried at 24 other places. Another learned potential climbed from 32 copies of the lowest tops. DFT tried 4 of the lowest paths, and a lower one may exist. Moves between sites and conformers are taken to be faster than the step. One calculator jumped between all these structures, which is the likely cause of any warning on its trajectory's energy.", "known_errors": ["Against 15 barriers of small molecules on Ru, Rh, Ir and NiAl, derived from measurements (three are those of functionals that match molecular beams, one of them RPBE), the mean absolute error was 0.41 eV (46% of the mean size) in rev-vdW-DF2, 0.50 (55%) in r²SCAN+rVV10, 0.35 (39%) in optB88-vdW and 0.16 (18%) in RPBE. On average rev-vdW-DF2 put the 7 from the gas 0.56 eV (77%) too low, the 5 splittings on the surface 0.29 eV (31%) too low and the 3 recombinations 0.28 eV (22%) too high. In rev-vdW-DF2, 29 differences between them of over 0.2 eV (0.87 on average) were 58% off, and 86% had the right sign. So rev-vdW-DF2 missed our pass mark (0.2 eV and 25%, with differences under 50% off and 85% right in sign). RPBE met it. Trends between faces are barely tested. No measured case had a halogen, a precursor or a large ligand, or was on Mo or a silicide.", "In all 26 whole reactions that were checked against tabulated enthalpies (of metal halides, carbonyls and RuO₄), all four methods put the way from the gaseous precursor to the film too far uphill, by a mean 1.6 to 1.9 eV a molecule (47% to 57% of the mean size). Their spread doesn't show this error, and how it's shared among the steps is unknown.", "A random 162 steps were searched again on PET-MAD alone, about three times as hard and from another seed. In rev-vdW-DF2 its top was over 0.1 eV lower (about 14% of a typical barrier) in 24, and that much higher in 11. Only 10 of the lower ones were converged saddles that lead to the products, and those were at most 0.5 eV lower.", "As a test of the program alone, VASP made r²SCAN+rVV10 single points on the same structures for 1099 steps of smaller fragments without spin. Its barriers differed from our DFT code's by a mean 0.004 eV (0.6% of their mean size), and by at most 0.03."], "outcome": "The top is a saddle that was converged on DFT's forces, with a negative curvature along its mode. DFT relaxations from its two sides gave the structures before and after it. Those could stop at 0.05 eV/Å, so either may be a shelf and no true minimum.", "top_above_the_reactants_eV": {"rev-vdW-DF2": 0.86, "r²SCAN+rVV10": 0.92, "optB88-vdW": 0.89, "RPBE": 1.05, "range": "0.19 eV, 20% of their mean size (0.06 eV without RPBE)"}, "reaction_energy_eV": {"rev-vdW-DF2": -0.97, "r²SCAN+rVV10": -1.05, "optB88-vdW": -1.04, "RPBE": -0.96, "range": "0.09 eV, 9% of their mean size (0.08 eV without RPBE)", "signs": "agree"}, "rates": {"about": "By transition-state theory, at kT/h over the highest in free energy of the top and the two sides, with no tunnelling, diffusion or count of equivalent paths. Where two fragments meet, a constant is per site, and is to be multiplied by both coverages. The adsorbate's atoms vibrate harmonically on a rigid slab, with imaginary modes and those under 50 cm⁻¹ raised to that, which understates the entropy of what is loosely bound.", "°C": [200, 300, 400], "forward": {"rev-vdW-DF2_zero_point_change_to_the_top_eV": -0.17, "rev-vdW-DF2_prefactor_over_the_top_at_300_°C_per_s": "4.1e+12", "log10_rate_constant_per_s": {"rev-vdW-DF2": [5.2, 6.5, 7.5], "r²SCAN+rVV10": [4.6, 6.0, 7.1], "optB88-vdW": [5.0, 6.3, 7.3], "RPBE": [3.2, 4.9, 6.1], "range": [2.0, 1.6, 1.4], "range_without_RPBE": [0.6, 0.5, 0.4]}}, "backward": {"rev-vdW-DF2_zero_point_change_to_the_top_eV": -0.05, "rev-vdW-DF2_prefactor_over_the_top_at_300_°C_per_s": "5.7e+12", "log10_rate_constant_per_s": {"rev-vdW-DF2": [-6.3, -2.9, -0.5], "r²SCAN+rVV10": [-7.7, -4.1, -1.6], "optB88-vdW": [-7.2, -3.7, -1.2], "RPBE": [-8.2, -4.5, -1.9], "range": [1.9, 1.6, 1.4], "range_without_RPBE": [1.4, 1.2, 1.1]}}}, "in_rev-vdW-DF2": {"apart": {"Ta(CH3O)(NH2)*": "Ta to 2 N and 4 Ta; N to 1 Ta", "Ta(CH3O)(NH)*": "Ta to 1 N and 4 Ta; N to 2 Ta", "H*": "H to 2 Ta"}, "along_the_path": {"before": {"eV_against_the_top_on_the_structures_mesh": -0.4, "parting_N7–H9_Å": 1.04, "bonded": "Ta to 2 N and 4 Ta; N to 2 Ta"}, "top": {"eV_against_the_top_on_the_structures_mesh": 0.0, "parting_N7–H9_Å": 1.34, "bonded": "Ta to 2 N and 4 Ta; N to 2 Ta"}, "after": {"eV_against_the_top_on_the_structures_mesh": -1.41, "parting_N7–H9_Å": 2.59, "bonded": "Ta to 2 N and 4 Ta; N to 2 Ta; H to 1 Ta"}}, "at_the_top": {"bonds_to_the_slab_Å": {"Ta1–N(s)": [2.09, 2.14], "Ta1–Ta(s)": [2.85, 2.94, 3.14, 3.38], "N7–Ta(s)": [2.16, 2.2]}, "own_bonds_Å": {"C2–H3": 1.1, "C2–H4": 1.1, "C2–H5": 1.1, "Ta1–O6": 1.87, "C2–O6": 1.41, "Ta1–N7": 2.45, "N7–H8": 1.03, "Ta1–H9": 1.97, "N7–H9": 1.34}, "bader_charge_e": -0.03, "bader_charges_e": {"Ta1": 1.52, "C2": 0.54, "H3": 0.03, "H4": 0.02, "H5": 0.02, "O6": -1.16, "N7": -1.31, "H8": 0.36, "H9": -0.04}, "work_function_eV": {"clean": 4.28, "with_it": 3.63}, "d_band_centre_of_the_bonded_atoms_when_clean_eV": 0.92, "largest_move_of_a_slab_atom_Å": 0.17, "wavenumbers_cm-1": "1298i 24 46 58 106 129 157 207 221 320 441 471 498 605 779 1087 1141 1141 1153 1395 1428 1439 1442 2927 2995 3000 3313", "structure_Å": "Ta1 0.00 0.00 1.08; C2 1.16 -0.52 4.07; H3 2.19 -0.13 4.00; H4 1.20 -1.59 4.33; H5 0.63 0.02 4.87; O6 0.49 -0.35 2.85; N7 -2.07 1.22 0.63; H8 -2.63 0.76 1.36; H9 -0.91 1.75 1.05; Ta(s) -1.75 0.17 -1.27; Ta(s) 0.26 -2.45 -0.87; Ta(s) 0.25 2.77 -0.84; N(s) 0.27 0.74 -0.92; Ta(s) 2.38 0.12 -0.49; N(s) -1.25 -1.41 0.16; Ta(s) -2.97 2.83 -0.50"}}, "run_times": ["a search for a fragment's poses with the learned potential PET-MAD (105 atoms): 879 s on 16 vCPUs (Intel Xeon).", "a search for a step's saddles with the learned potential PET-MAD (105 atoms): 754 s on 16 vCPUs (Intel Xeon).", "rev-vdW-DF2 search for a saddle and its ends in our DFT code, with the learned potential PET-MAD choosing the steps, 2 runs (105 atoms): 1,221 to 2,370 s each on 16 vCPUs (Intel Xeon).", "rev-vdW-DF2 relaxation of a slab in our DFT code (96 atoms): 72 s on 16 vCPUs (AMD EPYC).", "rev-vdW-DF2 single point on a slab in our DFT code, with a search for lower electronic states, 3 runs (96 to 105 atoms): 88 to 677 s each on 16 vCPUs (AMD EPYC, Intel Xeon).", "r²SCAN+rVV10 single point on a slab in our DFT code, with a search for lower electronic states, 2 runs (96 to 105 atoms): 280 to 295 s each on 16 vCPUs (AMD EPYC).", "optB88-vdW single point on a slab in our DFT code, with a search for lower electronic states, 2 runs (96 to 105 atoms): 127 to 321 s each on 16 vCPUs (Intel Xeon).", "RPBE single point on a slab in our DFT code, with a search for lower electronic states, 2 runs (96 to 105 atoms): 103 to 239 s each on 16 vCPUs (Intel Xeon).", "searches for saddles and their ends with a learned potential, and not DFT (105 atoms): 21 s on one shared H100.", "rev-vdW-DF2 force constants of an adsorbate by finite differences in our DFT code, 2 runs (105 atoms): 663 to 751 s each on 16 vCPUs (AMD EPYC)."]}